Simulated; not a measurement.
{"film": "NiSi2", "face": "NiSi₂(111)", "precursor": "Ni(CH2CHCH2)2", "co_reactants": ["SiH3N(CH3)2"], "about": "A calculated cycle of thermal atomic layer deposition (ALD), in growth on one face of the film itself, so it says nothing of nucleation on another material. Its values are calculated, and use a measurement only where they say so. The precursor and the process may never have been tried, and volatility wasn't calculated. * marks an adsorbed species, (g) a gas and (s) a solid. Formulas show which atoms are joined, and no multiple bonds.", "caveat": "In rev-vdW-DF2's tests of this slab with Cl, CO and an adatom, a finer k-mesh than the energies' moved an energy of adsorption by up to 0.02 eV (2.5%), a wider cell (where the site was the same) by 0.009 eV (1.1%), and more held layers by 0.01 eV (1.2%), where the percentages are of those energies' mean size.", "series": ["Thermal ALD on NiSi₂(111) with SiH3N(CH3)2, in which the metal's precursor changes", "Thermal ALD on NiSi₂(111) from Ni(CH2CHCH2)2, in which the co-reactant changes", "Thermal ALD from Ni(CH2CHCH2)2 and SiH3N(CH3)2, in which the film or its face changes"], "conditions": "Ni(CH2CHCH2)2 at 10 Pa for 2 s, then SiH3N(CH3)2 at 100 Pa for 10 s, each followed by 5 s in vacuum.", "method": {"slab": "The slab was cut from the crystal at rev-vdW-DF2's lattice (a = 5.437 Å), and is 10.9 Å thick, with its lowest 50% of atoms held and Si outermost. In rev-vdW-DF2 it had the lowest surface energy of 18 endings of 9 low-index faces that aren't polar, each in its smallest cell, at chemical potentials midway between those of the film's equilibria with its two neighbouring solids.", "dft": "Plane-wave PAW DFT in our DFT code. Each adsorbed fragment and each step was calculated alone on a slab about 11 to 14 Å wide. Learned potentials proposed poses and paths, and rev-vdW-DF2 gave the structures and the adsorbates' harmonic vibrations. r²SCAN+rVV10, optB88-vdW and RPBE are single points on those. optB88-vdW is close kin to rev-vdW-DF2, so their agreement shows little. RPBE has no dispersion, and can leave a molecule unbound on those structures, which acts as a false barrier to its landing, so its kinetics means little for bulky precursors.", "network": "The steps were listed by rule: the loss of each ligand, the scissions of small fragments, chosen transfers of H and of ligands, and the ways to volatile products. A step outside that list may be faster. A metal complex or silane that any of our cycles doses is taken only in the pose in which it lands, even where a step makes it on the face. Some have a form that is lower by 0.2 to about 2 eV, so such a step can be far too slow. A larger ligand breaks down only by the one or two routes that a rough search with the learned potential PET-MAD found easiest, and takes H in one order. That choice matters: for one Ru precursor, adding other cycles' carbon fragments cut the growth 7 to 600 times, and the precursor's own deposition thousands of times.", "rates": "Harmonic transition-state theory, on the adsorbates' own modes less a saddle's lowest, with those under 50 cm⁻¹ raised to that, and ideal gases with their full entropy. There's no tunnelling, and equivalent paths count once. Diffusion and a molecule's landing in its adsorbed state are assumed to have no barrier. An atom joins or leaves a solid, with no barrier, as a bare adatom. On a flat face a lone one usually lies well above the solid, so the last ligand may leave more easily at a real step or island. A metal atom can also do so with one of the face's O, as at a kink, and in a further run with one halogen. Either can give etching, which may or may not be real. Where DFT's layers of a compound film's own elements, or of Al or Zn, gather into islands, atoms also pass straight between those and the solids, which can speed etching as well as growth, though a step's values are a lone adatom's. Other atoms first have to leave theirs.", "simulation": "Our own mean-field rate equations, with 15 sites a nm² and nothing fitted to measurements, ran from the clean face for up to 100 cycles. Residues can go on building up for thousands, so even a growth that isn't marked as still changing may later fall, or stop. By-products never return, one with a metal, Si or B but no C or H leaves no faster than its vapour pressure in that functional allows (where it isn't also a reactant, and the calculated solids and 100 Pa of O2 can make it up; RPBE's is often many powers of ten above the others', and can give false etching), and the face keeps its structure. In a cycle, residues stay on top and block the face, and a solid that their chemical potentials favour is only noted. The precursor was also run by itself, on the steps that all its cycles on this face share, and once more with its metal's carbides, nitrides, oxides and phosphides free to grow and one atomic layer of the film within reach. Any carbon of its own can also become graphite, with no barrier, in a third such run, and in no other. In those three its own O, and its N except on a nitride, are crowded as its other fragments are. No other solid has a surface of its own, so the model can miss the growth of an oxide that ends a real window. The cycles ended sooner only where they repeated exactly, or were very slow to integrate. Any others are marked as still changing if their deposit varied by over 5% plus 0.005 atoms a nm² in the last 30, unless they swing. A swing's mean can depend on the time steps. The metal and each calculated compound of the film's two elements can grow, with no barrier to nucleation or to mixing, though a bare metal atom reaches a compound only through its pure solid, and one atomic layer of the earlier film can react in each cycle, or in the whole of a reactant's run by itself. Many windows rest on that depth. Si or B that nothing takes up stays adsorbed, so its dose limits itself by assumption. Bare foreign adatoms that are under 1e-20 a site name no solid, unless the face also holds islands of them, or bare carbon chains.", "crowding": "A fragment's binding weakens as in DFT's layers of it, or of one with the same two or more atoms other than H, and steeply beyond the densest, which a small cell can make too sharp for a large ligand. Any other, and NH3, is raised by the layer's spreading pressure times its van der Waals footprint, and if it's volatile by at most its binding. Any attraction in DFT's layers is left out, unless single atoms gather into islands. A gas with a calculated vapour pressure counts as volatile above 1e-4 Pa, a sharp switch that can itself start or stop the growth. Only this cycle's own layers lend their curves, so another cycle on this face may crowd the same fragment differently. A molecule that may lie on top of the layer takes almost no room, so one that evaporates slowly can pile up past a layer. A metal complex's saddle is raised as its reactants are, and any other by the mean of its two sides. There are no hydrogen bonds between unlike species, so NH3 and H2O are hindered too much. In 5678 of our rev-vdW-DF2 calculations of a fragment or a saddle in a layer of another, made after this rule was chosen, the mean rise was 0.52 eV, and 0.80 eV by this rule, whose mean error was 0.50 eV (77% of the rises' mean size). 40% of those layers were of O, CO, Cl or F, and 75% on pure metals. A full layer can jam, since a step's products need their whole size in it, which can give a false lack of growth. Growth can be very sensitive to those sizes: making one residue 7% smaller cut one cycle's a hundredfold, and giving fragments that differ only in H their own sizes, in place of one, moved some onsets by over 200 K, in several functionals alike. The model also assumes that H crowds only H, that bare metal atoms crowd only each other, that a co-reactant's own O, N, halogen, Si, B, Al or Zn species crowd only each other (but for O beside a halide or oxide precursor), and that all the rest crowd each other. In DFT's layers those groups do crowd each other. The assumption stands in for a real layer's defects and for reactions on top of it, so the groups' amounts can add up to more than a real face holds. One further run has a single group. Where a layer was calculated in two cells, and its lone fragment binds more strongly in the wider one than in the narrower, that gain is left out, as is any smaller repulsion."}, "checks_against_measurements": ["This model missed our pass mark against published processes (70% of each outcome right, and temperatures within 50 K, better than guessing their median and 75% in order). So did an earlier version, whose cases guided its changes. It ran at its own doses, on flat faces, and is fitted to no case, but wasn't built blind to any. Growth counted, self-limited or not, at any temperature that the paper tried, unless one foreign solid stayed favoured. The figures are rev-vdW-DF2's. Its new cases are too few for a pass. Of 6 processes that grew the metal, it grew it in 3, but all of those are just old cases with one more dose. In 6 that grew an oxide or a nitride, it grew no metal, but nothing else either. For 7 precursors, its temperatures of decomposition were a mean 219 K from the published ones (42% of the absolute temperature; +162 K with its sign), or 120 K (23%; +40 K) if their carbon can become graphite, against 85 K for guessing their median. Many of the published ones are only upper bounds, and one is disputed. On the old cases, which are no test of the changes, it grew the metal in 19 of the 24 that did (RPBE in 4, and rev-vdW-DF2 in 2 if every adsorbate crowds every other), and wrongly in 3 of the 11 that didn't. It was off by 78 K (16%; +58 K) in 18 lowest reported temperatures of growth, against 47 K for guessing, and by 267 K (50%; +255 K) in 8 of decomposition, or 126 K (24%; +37 K) with graphite, against 86 K. Temperatures outside 50 to 650 °C count as those ends, and without graphite 9 of the 15 precursors didn't decompose below 650 °C. Most of the processes that grew the metal burn the ligands of Ru, Rh or Ir, and none confirms the model's growth from a chloride, or of a silicide or an aluminide.", "Against the tabulated enthalpies of 26 whole reactions of 12 precursors (halides, carbonyls and RuO₄), for each molecule of precursor, the mean absolute error was 1.57 eV (47% of the mean size) in rev-vdW-DF2, 1.59 (47%) in r²SCAN+rVV10, 1.94 (57%) in optB88-vdW and 1.76 (52%) in RPBE. Every one was too far uphill in every method, so the methods' spread doesn't show this error. VASP repeated three of them in all but RPBE, and was a further 0.05 to 0.36 eV uphill (2% to 13% of the error). In rev-vdW-DF2, 93 differences between them of over 0.3 eV (5.1 on average) were 15% off, and 95% had the right sign. So rev-vdW-DF2 missed our pass mark (0.5 eV and 15%). For 3 that burn two precursors' ligands, the mean absolute error was 5.53 eV (8.9% of the mean size) in rev-vdW-DF2, 4.46 (7.1%) in r²SCAN+rVV10, 5.67 (9.1%) in optB88-vdW and 4.88 (7.8%) in RPBE. So rev-vdW-DF2 missed our pass mark (the same).", "Against 15 barriers of small molecules on Ru, Rh, Ir and NiAl, derived from measurements (three are those of functionals that match molecular beams, one of them RPBE), the mean absolute error was 0.41 eV (46% of the mean size) in rev-vdW-DF2, 0.50 (55%) in r²SCAN+rVV10, 0.35 (39%) in optB88-vdW and 0.16 (18%) in RPBE. On average rev-vdW-DF2 put the 7 from the gas 0.56 eV (77%) too low, the 5 splittings on the surface 0.29 eV (31%) too low and the 3 recombinations 0.28 eV (22%) too high. In rev-vdW-DF2, 29 differences between them of over 0.2 eV (0.87 on average) were 58% off, and 86% had the right sign. So rev-vdW-DF2 missed our pass mark (0.2 eV and 25%, with differences under 50% off and 85% right in sign). RPBE met it. Trends between faces are barely tested. No measured case had a halogen, a precursor or a large ligand, or was on Mo or a silicide.", "Against 9 binding energies of H, O and small molecules on Ru, Rh and Ir, derived from measurements, the mean absolute error was 0.33 eV (29% of the mean size) in rev-vdW-DF2, 0.49 (43%) in r²SCAN+rVV10, 0.33 (29%) in optB88-vdW and 0.29 (25%) in RPBE. In rev-vdW-DF2, all of them were too strong. RPBE's error is mostly that of NH₃ and two alkanes, which it binds too weakly or not at all. In rev-vdW-DF2, 7 differences between them of over 0.2 eV (0.61 on average) were 25% off, and 100% had the right sign. So rev-vdW-DF2 missed our pass mark (0.2 eV and 25%, with differences under 50% off and 85% right in sign). Trends between faces are barely tested. No measured case had a halogen, a precursor or a large ligand, or was on Mo or a compound."], "this_network": {"fragments": 68, "steps": {"with a saddle": 103, "with no saddle on their lowest proposed path": 3, "with an estimated top": 2}, "layers": 16}, "how_steps_are_given": "Each functional's list is the reaction energy and the barrier (electronic, in eV), and log10 of the rate constant per second at 200, 300 and 400 °C. All are for the bare face, and count from reactants that lie apart, so crowding changes them. A rate is the constant times each reactant's coverage, and a landing's is for one site at its dose's pressure. The bonds and the prefactor are rev-vdW-DF2's, and the prefactor goes with the electronic barrier at 300 °C. The lists of fastest steps rank only scissions, chosen transfers and desorption, and not additions or most other reverse steps, which may be faster.", "cycle": {"simulation": "rev-vdW-DF2's at 150 °C", "outcome": "self-limited growth; a dose converts or removes nearly all of the main solid within reach, so the amounts may depend on that assumed depth", "its last cycle's balance for each Ni atom, to two figures, without traces but with side reactions, which an endless supply of gas can make huge": "Ni(CH2CHCH2)2(g) + 2 SiH3N(CH3)2(g) → NiSi2(s) + 1.2 CH3CHCH2(g) + 1.9 HN(CH3)2(g) + 0.81 CH2CCH2(g) + 0.12 CH3NCH2(g) + 1.9 H2(g)", "route": "One closed route along that cycle's net flows, for one unit of NiSi2. Others run beside it, so its net reaction needn't be the balance.", "net": {"reaction": "Ni(CH2CHCH2)2(g) + 2 SiH3N(CH3)2(g) → NiSi2(s) + CH3CHCH2(g) + 2 HN(CH3)2(g) + CH2CCH2(g) + 2 H2(g)", "electronic energy, and free energy at 200, 300 and 400 °C with each gas at 1 bar, in eV": {"rev-vdW-DF2": [-0.67, -2.53, -2.92, -3.3], "r²SCAN+rVV10": [-0.62, -2.48, -2.86, -3.25], "optB88-vdW": [-0.33, -2.19, -2.58, -2.96], "RPBE": [-0.71, -2.57, -2.96, -3.34]}, "agreement": "The functionals agree on the sign at 300 °C, where they differ by up to 0.38 eV, or 13% of its mean size.", "by_other_methods": {"about": "Enthalpy at 298 K, partly from measurement. The gases and the solid's free atoms are in each method, in Gaussians, with rev-vdW-DF2's vibrations. The atoms condense by their elements' measured enthalpies of sublimation (CRC Handbook, 2000), and a compound forms from its elements in rev-vdW-DF2. It has no spin–orbit coupling, whose lowering of a heavy atom would put deposition further downhill. No rate or simulation uses it. Against the tabulated enthalpies of 12 reductions of gaseous halides and oxides by H₂, the mean absolute error was 0.46 eV (20% of the mean size) in ωB97M-V, 0.55 (23%) in ωB97M(2) and 0.35 (15%) in CCSD(T). So ωB97M-V missed our pass mark (0.5 eV and 15%). On the 26 reactions by which the slabs' methods were checked, the mean absolute error was 0.72 eV (21% of the mean size) in ωB97M-V, 0.85 (25%) in ωB97M(2) and 0.32 (9.4%) in CCSD(T). On the 3 that burn ligands, the mean absolute error was 1.68 eV (2.7% of the mean size) in ωB97M-V, 1.68 (2.7%) in ωB97M(2) and 0.32 (2.1%) in CCSD(T) (on the 1 that gave a value). No scored case had Rh or Ir. The double hybrid ωB97M(2) can break down on Ni and Co complexes: it gives 4.0 eV for Ni(CO)4 → Ni + 4 CO, over twice CCSD(T)'s 1.9. No scored case had Co.", "enthalpy_at_25_°C_eV": {"CCSD(T)": -0.53, "ωB97M-V": -1.2, "ωB97M(2)": 0.58}}}, "doses": [{"dose": "Ni(CH2CHCH2)2", "sum": "Ni(CH2CHCH2)2(g) + Si* → NiSi(s) + CH3CHCH2(g) + CH2CCH2(g)", "steps": [{"step": "Ni(CH2CHCH2)2(g) → Ni(CH2CHCH2)2*", "rev-vdW-DF2": [-2.9, 0.0, 3.8, 3.8, 3.8], "r²SCAN+rVV10": [-3.17, 0.0, 3.8, 3.8, 3.8], "optB88-vdW": [-2.99, 0.0, 3.8, 3.8, 3.8], "RPBE": [-1.52, 0.0, 3.8, 3.8, 3.8]}, {"step": "Ni(CH2CHCH2)2* → Ni(CH2CHCH2)* + CH2CHCH2*", "rev-vdW-DF2": [-0.58, 0.17, 11.3, 11.7, 11.9], "r²SCAN+rVV10": [-0.65, 0.15, 11.5, 11.8, 12.1], "optB88-vdW": [-0.49, 0.15, 11.5, 11.8, 12.0], "RPBE": [-0.61, 0.08, 12.3, 12.5, 12.6], "bonds_at_the_saddle": "Ni–C 2.82 Å", "log10_prefactor": 13.1}, {"step": "Ni(CH2CHCH2)* → Ni* + CH2CHCH2*", "rev-vdW-DF2": [0.27, 0.88, 3.4, 5.0, 6.1], "r²SCAN+rVV10": [0.3, 0.98, 2.3, 4.1, 5.4], "optB88-vdW": [0.24, 0.82, 4.0, 5.5, 6.5], "RPBE": [0.3, 0.82, 4.0, 5.5, 6.5], "bonds_at_the_saddle": "Ni–C 2.02 Å", "log10_prefactor": 12.7}, {"step": "CH2CHCH2* → CH2CCH2* + H*", "rev-vdW-DF2": [0.18, 1.29, 1.3, 3.5, 5.0], "r²SCAN+rVV10": [0.05, 1.21, 2.2, 4.2, 5.6], "optB88-vdW": [0.23, 1.4, 0.1, 2.5, 4.2], "RPBE": [0.29, 1.42, 0.0, 2.4, 4.1], "bonds_at_the_saddle": "C–H 1.73 Å", "log10_prefactor": 14.8}, {"step": "CH2CHCH2* + H* → CH3CHCH2*", "rev-vdW-DF2": [-0.15, 0.72, 6.9, 8.2, 9.1], "r²SCAN+rVV10": [-0.06, 0.79, 6.1, 7.6, 8.6], "optB88-vdW": [-0.13, 0.76, 6.4, 7.8, 8.8], "RPBE": [-0.24, 0.59, 8.2, 9.3, 10.0], "bonds_at_the_saddle": "C–H 1.38 Å", "log10_prefactor": 14.5}, {"step": "CH3CHCH2* → CH3CHCH2(g)", "rev-vdW-DF2": [1.07, 1.07, 7.2, 9.0, 10.3], "r²SCAN+rVV10": [1.23, 1.23, 5.4, 7.6, 9.1], "optB88-vdW": [1.1, 1.1, 6.8, 8.7, 10.1], "RPBE": [0.33, 0.33, 13.0, 13.1, 13.1], "log10_prefactor": 18.4}, {"step": "CH2CCH2* → CH2CCH2(g)", "rev-vdW-DF2": [2.04, 2.04, -2.7, 0.9, 3.5], "r²SCAN+rVV10": [2.32, 2.32, -5.7, -1.5, 1.4], "optB88-vdW": [1.99, 1.99, -2.1, 1.4, 3.9], "RPBE": [1.17, 1.17, 6.5, 8.6, 10.0], "log10_prefactor": 18.9}, {"step": "Ni* → Ni(s)", "reaction_energy_eV": {"rev-vdW-DF2": 0.28, "r²SCAN+rVV10": 0.28, "optB88-vdW": 0.23, "RPBE": 0.4}}, {"step": "1/2 Ni(s) + Si* → 1/2 NiSi2(s)", "times": "2", "reaction_energy_eV": {"rev-vdW-DF2": -0.59, "r²SCAN+rVV10": -0.73, "optB88-vdW": -0.47, "RPBE": -0.49}}, {"step": "NiSi2(s) → NiSi(s) + Si*", "reaction_energy_eV": {"rev-vdW-DF2": 0.1, "r²SCAN+rVV10": 0.3, "optB88-vdW": -0.01, "RPBE": 0.04}}]}, {"dose": "SiH3N(CH3)2", "sum": "NiSi(s) + 2 SiH3N(CH3)2(g) → NiSi2(s) + 2 HN(CH3)2(g) + 2 H2(g) + Si*", "steps": [{"step": "SiH3N(CH3)2(g) → SiH3N(CH3)2*", "times": "2", "rev-vdW-DF2": [-0.93, 0.0, 5.0, 4.9, 4.9], "r²SCAN+rVV10": [-1.06, 0.0, 5.0, 4.9, 4.9], "optB88-vdW": [-0.97, 0.0, 5.0, 4.9, 4.9], "RPBE": [0.16, 0.16, -2.8, -2.2, -1.8]}, {"step": "SiH3N(CH3)2* → SiH2N(CH3)2* + H*", "times": "2", "rev-vdW-DF2": [-0.44, 0.28, 9.4, 9.8, 10.1], "r²SCAN+rVV10": [-0.59, 0.29, 9.2, 9.7, 10.0], "optB88-vdW": [-0.43, 0.33, 8.9, 9.4, 9.7], "RPBE": [-0.47, 0.32, 8.9, 9.4, 9.8], "bonds_at_the_saddle": "Si–H 1.58 Å", "log10_prefactor": 12.2}, {"step": "SiH2N(CH3)2* → N(CH3)2* + SiH2*", "times": "2", "rev-vdW-DF2": [0.02, 0.31, 10.6, 11.1, 11.5], "r²SCAN+rVV10": [0.0, 0.32, 10.5, 11.0, 11.4], "optB88-vdW": [0.05, 0.33, 10.4, 10.9, 11.4], "RPBE": [-0.12, 0.3, 10.7, 11.2, 11.6], "bonds_at_the_saddle": "N–Si 2.97 Å", "log10_prefactor": 13.8}, {"step": "SiH2* → SiH* + H*", "times": "2", "rev-vdW-DF2": [-0.1, 0.39, 9.5, 10.1, 10.5], "r²SCAN+rVV10": [-0.14, 0.42, 9.1, 9.8, 10.3], "optB88-vdW": [-0.12, 0.42, 9.2, 9.9, 10.3], "RPBE": [-0.13, 0.37, 9.7, 10.3, 10.7], "bonds_at_the_saddle": "Si–H 1.98 Å", "log10_prefactor": 13.5}, {"step": "SiH* → Si* + H*", "times": "2", "note": "Its lowest proposed path only rose, with no saddle, so the barrier is a lower bound for that path.", "rev-vdW-DF2": [-0.28, 0.14, 11.8, 12.0, 12.2], "r²SCAN+rVV10": [-0.3, 0.19, 11.3, 11.6, 11.8], "optB88-vdW": [-0.32, 0.14, 11.8, 12.0, 12.2], "RPBE": [-0.33, 0.14, 11.8, 12.0, 12.1], "log10_prefactor": 13.2}, {"step": "N(CH3)2* + H* → HN(CH3)2*", "times": "2", "rev-vdW-DF2": [0.13, 1.17, 0.4, 2.5, 4.0], "r²SCAN+rVV10": [0.18, 1.34, -1.4, 1.0, 2.7], "optB88-vdW": [0.21, 1.24, -0.3, 1.9, 3.5], "RPBE": [0.13, 1.24, -0.4, 1.9, 3.4], "bonds_at_the_saddle": "N–H 1.55 Å", "log10_prefactor": 12.8}, {"step": "HN(CH3)2* → HN(CH3)2(g)", "times": "2", "rev-vdW-DF2": [1.17, 1.17, 5.7, 7.6, 8.9], "r²SCAN+rVV10": [1.34, 1.34, 3.8, 6.0, 7.6], "optB88-vdW": [1.19, 1.19, 5.5, 7.4, 8.8], "RPBE": [0.39, 0.39, 13.0, 13.1, 13.1], "log10_prefactor": 17.9}, {"step": "NiSi(s) + Si* → NiSi2(s)", "reaction_energy_eV": {"rev-vdW-DF2": -0.1, "r²SCAN+rVV10": -0.3, "optB88-vdW": 0.01, "RPBE": -0.04}}, {"step": "2 H* → H2*", "times": "2", "rev-vdW-DF2": [0.52, 1.32, 0.0, 2.3, 3.9], "r²SCAN+rVV10": [0.79, 1.58, -2.8, 0.0, 1.9], "optB88-vdW": [0.54, 1.36, -0.5, 1.9, 3.5], "RPBE": [0.45, 1.36, -0.5, 1.9, 3.5], "bonds_at_the_saddle": "H–H 1.08 Å", "log10_prefactor": 13.9}, {"step": "H2* → H2(g)", "times": "2", "rev-vdW-DF2": [0.05, 0.05, 11.3, 11.2, 11.1], "r²SCAN+rVV10": [0.04, 0.04, 11.4, 11.3, 11.2], "optB88-vdW": [0.06, 0.06, 11.1, 11.1, 11.0], "RPBE": [-0.02, 0.0, 12.0, 11.8, 11.6], "log10_prefactor": 11.6}]}]}, "competing_reactions": {"fastest_steps_of_each_reactant_and_ligand": {"Ni(CH2CHCH2)2*": [{"step": "Ni(CH2CHCH2)2* → Ni(CH2CHCH2)* + CH2CHCH2*", "values": "as above"}, {"step": "Ni(CH2CHCH2)2* + H* → Ni(CH2CHCH2)* + CH3CHCH2*", "note": "Its top is the highest of several saddles.", "rev-vdW-DF2": [-0.73, 0.65, 6.2, 7.5, 8.5], "r²SCAN+rVV10": [-0.71, 0.81, 4.5, 6.2, 7.3], "optB88-vdW": [-0.62, 0.68, 5.9, 7.3, 8.3], "RPBE": [-0.85, 0.54, 7.4, 8.5, 9.3], "bonds_at_the_saddle": "Ni–C 2.75 Å, C–H 1.10 Å", "log10_prefactor": 13.3}, {"step": "Ni(CH2CHCH2)2* → Ni(CH2CHCH2)(CH2CHCH)* + H*", "rev-vdW-DF2": [0.16, 1.34, 0.5, 2.6, 4.2], "r²SCAN+rVV10": [-0.01, 1.38, 0.0, 2.3, 3.9], "optB88-vdW": [0.17, 1.38, 0.1, 2.3, 3.9], "RPBE": [0.18, 1.41, -0.3, 2.0, 3.7], "bonds_at_the_saddle": "C–H 1.62 Å", "log10_prefactor": 14.5}, {"step": "Ni(CH2CHCH2)2* → Ni(CH2CHCH2)2(g)", "rev-vdW-DF2": [2.9, 2.9, -12.0, -6.8, -3.1], "r²SCAN+rVV10": [3.17, 3.17, -14.9, -9.2, -5.2], "optB88-vdW": [2.99, 2.99, -12.9, -7.6, -3.8], "RPBE": [1.52, 1.52, 2.7, 5.3, 7.2], "log10_prefactor": 18.7}], "SiH3N(CH3)2*": [{"step": "SiH3N(CH3)2* → SiH3N(CH3)2(g)", "rev-vdW-DF2": [0.93, 0.93, 9.1, 10.6, 11.6], "r²SCAN+rVV10": [1.06, 1.06, 7.8, 9.5, 10.7], "optB88-vdW": [0.97, 0.97, 8.7, 10.3, 11.4], "RPBE": [-0.16, 0.0, 13.0, 13.1, 13.1], "log10_prefactor": 18.8}, {"step": "SiH3N(CH3)2* → SiH2N(CH3)2* + H*", "values": "as above"}, {"step": "SiH3N(CH3)2* → N(CH3)2* + SiH3*", "note": "Its top isn't a converged saddle, but is held where a learned potential's was.", "rev-vdW-DF2": [-0.47, 0.41, 9.1, 9.7, 10.1], "r²SCAN+rVV10": [-0.55, 0.43, 8.9, 9.5, 10.0], "optB88-vdW": [-0.5, 0.45, 8.7, 9.4, 9.8], "RPBE": [-0.7, 0.4, 9.2, 9.8, 10.2], "log10_prefactor": 13.3}], "CH2CHCH2*": [{"step": "CH2CHCH2* → CH2CCH2* + H*", "values": "as above"}, {"step": "CH2CHCH2* → CH2CHCH* + H*", "rev-vdW-DF2": [0.25, 1.54, -0.6, 2.0, 3.8], "r²SCAN+rVV10": [0.1, 1.57, -0.9, 1.8, 3.6], "optB88-vdW": [0.21, 1.61, -1.3, 1.4, 3.4], "RPBE": [0.17, 1.52, -0.4, 2.2, 4.0], "bonds_at_the_saddle": "C–H 1.41 Å", "log10_prefactor": 15.5}, {"step": "CH2CHCH2* → CH2CH* + CH2*", "rev-vdW-DF2": [0.81, 1.84, -5.0, -1.7, 0.7], "r²SCAN+rVV10": [0.8, 1.83, -4.9, -1.6, 0.8], "optB88-vdW": [0.77, 1.86, -5.1, -1.8, 0.6], "RPBE": [0.71, 1.95, -6.0, -2.5, 0.0], "bonds_at_the_saddle": "C–C 2.54 Å", "log10_prefactor": 14.6}]}, "the_precursor_alone": {"about": "One dose and purge of the precursor on the clean face at 400 °C, in rev-vdW-DF2's simulation.", "gases_given_off_less_taken_up_per_nm2": {"CH2CCH2(g)": 820, "Ni(CH2CHCH2)2(g)": -820, "CH3CHCH2(g)": 820, "H2(g)": 0.18, "C2H2(g)": 0.05, "CH3(g)": 0.023, "C2H4(g)": 0.011}, "left_on_each_nm2": {"Ni*": 16}, "one_of_its_routes": "Ni(CH2CHCH2)2(g) → Ni(s) + CH3CHCH2(g) + CH2CCH2(g)", "steps": [{"step": "Ni(CH2CHCH2)2(g) → Ni(CH2CHCH2)2*", "values": "as above"}, {"step": "Ni(CH2CHCH2)2* → Ni(CH2CHCH2)* + CH2CHCH2*", "values": "as above"}, {"step": "Ni(CH2CHCH2)* → Ni(CH2CCH2)* + H*", "rev-vdW-DF2": [0.79, 1.73, -3.0, -0.1, 2.0], "r²SCAN+rVV10": [0.78, 1.83, -4.1, -1.0, 1.3], "optB88-vdW": [0.77, 1.74, -3.1, -0.1, 2.0], "RPBE": [0.88, 1.71, -2.7, 0.2, 2.2], "bonds_at_the_saddle": "C–H 2.04 Å", "log10_prefactor": 15.2}, {"step": "Ni(CH2CCH2)* → Ni* + CH2CCH2*", "rev-vdW-DF2": [-0.34, 0.27, 9.9, 10.4, 10.8], "r²SCAN+rVV10": [-0.42, 0.31, 9.5, 10.1, 10.5], "optB88-vdW": [-0.3, 0.21, 10.6, 11.0, 11.3], "RPBE": [-0.29, 0.14, 11.4, 11.6, 11.8], "bonds_at_the_saddle": "Ni–C 2.88 Å", "log10_prefactor": 12.8}, {"step": "CH2CHCH2* + H* → CH3CHCH2*", "values": "as above"}, {"step": "CH3CHCH2* → CH3CHCH2(g)", "values": "as above"}, {"step": "CH2CCH2* → CH2CCH2(g)", "values": "as above"}, {"step": "Ni* → Ni(s)", "values": "as above"}]}, "by_thermodynamics": {"about": "Each reactant's most favourable overall reaction by itself or with the film, whatever its rate, among the calculated solids and this network's gases, by rev-vdW-DF2's free energy at 300 °C.", "Ni(CH2CHCH2)2": {"reaction": "7 NiSi2(s) + Ni(CH2CHCH2)2(g) → 8 NiSi(s) + 6 SiC(s) + 5 H2(g)", "electronic energy, and free energy at 200, 300 and 400 °C with each gas at 1 bar, in eV": {"rev-vdW-DF2": [-5.51, -8.08, -8.41, -8.75], "r²SCAN+rVV10": [-5.16, -7.73, -8.06, -8.4], "optB88-vdW": [-6.1, -8.66, -8.99, -9.33], "RPBE": [-2.98, -5.55, -5.88, -6.22]}, "agreement": "The functionals agree on the sign at 300 °C, where they differ by up to 3.11 eV, or 40% of its mean size."}, "SiH3N(CH3)2": {"reaction": "7/4 NiSi2(s) + SiH3N(CH3)2(g) → 1/4 Si3N4(s) + 7/4 NiSi(s) + 2 SiC(s) + 9/2 H2(g)", "electronic energy, and free energy at 200, 300 and 400 °C with each gas at 1 bar, in eV": {"rev-vdW-DF2": [-2.16, -4.37, -4.69, -5.01], "r²SCAN+rVV10": [-2.15, -4.36, -4.67, -5.0], "optB88-vdW": [-2.39, -4.6, -4.91, -5.24], "RPBE": [-0.97, -3.18, -3.5, -3.82]}, "agreement": "The functionals agree on the sign at 300 °C, where they differ by up to 1.41 eV, or 32% of its mean size."}}, "decomposition_in_the_gas": {"method": "Single points in Gaussian bases in our DFT code, on PBE0-D3(BJ) structures, for the single steps that a search with the learned potential OrbMol-v2 found likeliest. Saddles have transition-state theory's rates, and bonds that break without one a ceiling, from rejoining at every collision. The rates are for 10 Pa of the vapour in 100 Pa of N2, and are forward ones alone, so less is lost where the products rejoin. Surfaces, chains and routes of several steps aren't counted, and can be far faster. Against 5 measured rates of silanes' and aluminium alkyls' eliminations at high pressure, the rates were off by a mean factor of 18.1 in ωB97M-V, 19.8 in PBE0-D3(BJ) and 86.0 in r²SCAN-D4. As free-energy barriers, in ωB97M-V, 8 differences between them of over 0.2 eV (0.68 on average) were 29% off, and 100% had the right sign. So ωB97M-V missed our pass mark (tenfold, with differences under 50% off and 85% right in sign). No transition metal's rate was checked, nor the slowing at low pressure. These rates aren't in the simulation.", "Ni(CH2CHCH2)2": {"fastest_at_400_°C": "Ni(CH2CHCH2)2 → Ni + CH2CHCH2CH2CHCH2", "doubts": ["Some of these results are doubtful; see the notes after them."], "log10 of a ceiling on the calculated channels' forward rate per second at 200, 300 and 400 °C": {"ωB97M-V": [-9.1, -4.5, -1.2], "PBE0-D3(BJ)": [-11.0, -6.0, -2.5], "r²SCAN-D4": [-18.6, -11.8, -7.0], "ωB97M(2)": [-25.7, -17.7, -12.1], "CCSD(T)": [-18.4, -12.1, -7.7]}, "notes_on_the_results": {"doubts": ["The fastest channel, Ni(CH2CHCH2)2 → Ni + CH2CHCH2CH2CHCH2, needs a change of spin, so its real rate may be lower by many powers of ten.", "ωB97M-V's energy of Ni(CH2CHCH2)2 → Ni + CH2CHCH2CH2CHCH2 is 84 kJ/mol below CCSD(T)'s 334 (both electronic), so the main value is unsure.", "The energy of Ni(CH2CHCH2)2 → Ni + CH2CHCH2CH2CHCH2 by ωB97M(2) lies 66 kJ/mol outside the other functionals' 250 to 357 (all electronic). Either side may be wrong."]}}, "SiH3N(CH3)2": {"fastest_at_400_°C": "SiH3N(CH3)2 → SiHN(CH3)2 + H2", "log10 of the calculated channels' forward rate per second at 200, 300 and 400 °C": {"ωB97M-V": [-14.8, -9.8, -6.3], "PBE0-D3(BJ)": [-13.4, -8.7, -5.3], "r²SCAN-D4": [-12.9, -8.3, -4.9], "ωB97M(2)": [-15.8, -10.6, -7.0], "CCSD(T)": [-15.0, -10.0, -6.5]}}}}, "simulated_growth": {"about": "Simulated every 25 °C. Growth is the metal's atoms a nm² in the last cycle, and counts from 0.15. It's unlimited, as in chemical vapour deposition, if it's over 30 or if a dose of the precursor by itself still deposits over a quarter as much after 200 to 1,900 s of it, on the shared steps, which lack any traps or routes that this cycle's add. That deposit may then still be changing, by tenfold or more. What one reactant deposits otherwise is named at about that share, and etching is a net loss of the metal. Such rates assume an endless supply of gas. Self-limited growth needn't be saturated, since the cycle may clear the residues that stop a reactant by itself. A window is where growth is self-limited, the metal's share of the deposit is within 9 at.% of the film's, the precursor doesn't go on depositing with its residues, and no foreign solid is named. One is named only if it's favoured at the end of every dose (in unlimited growth, of the precursor's), among the elements and the incomplete set of compounds, nearly all binary, that were calculated. The face also has to hold over one atom a nm² of each of its foreign elements, even if only in whole ligands, so a solid may be favoured within a window too. Of several, the one that gains most for each of its atoms is named, though another may be more stable. Where the cycles swing, and no solid passes that test in all of them, one that passes it in over half of them is named. All four functionals put every checked deposition from a halide, a carbonyl or RuO4 too far uphill, by about half of its enthalpy's mean size, so a lack of growth, or etching, may be false even where they agree.", "doubt": "Any metal from the precursor by itself grows at this compound face's rates, though it would soon cover the face, so such growth may be false. The precursor's carbon has no sink in the model's main runs, so any that stays shuts the face, and limits the growth by assumption. A lack of deposition by the precursor alone, or a window's upper end, is therefore no sign that it's stable. In the other limit, if its carbon can also become graphite with no barrier, which may be too easy, the precursor alone first goes on depositing at 250 °C in rev-vdW-DF2. Only bare C atoms and chains become graphite, so any other fragments can jam the face, and delay that by over 100 K. At 225 °C in RPBE, where no growth is given, Ni starts to deposit within 200 more cycles, though perhaps not as the pure film. A functional was run so long at one temperature at most, so growth may start late at others too. At 200 °C in r²SCAN+rVV10 the cycles don't settle, but swing, and their mean is given. Such swings need the model's uniform layer, and may not be real. In rev-vdW-DF2 at 100 and 150 to 350 °C a dose converts or removes nearly all of the main solid in the one layer within reach, so with a deeper reach it might go on. Near or below the simulated amounts of Ni*, DFT's layers rebuild the face or react, so their saturation is unsure, and a real face may go on reacting.", "rev-vdW-DF2": {"outcomes": {"50 to 75 °C": "self-limited growth, off the film's composition", "100 °C": "self-limited growth, off the film's composition; a dose converts or removes nearly all of the main solid within reach, so the amounts may depend on that assumed depth", "125 °C": "self-limited growth", "150 °C": "self-limited growth; a dose converts or removes nearly all of the main solid within reach, so the amounts may depend on that assumed depth", "175 to 350 °C": "unlimited growth, with solid C favoured; a dose converts or removes nearly all of the main solid within reach, so the amounts may depend on that assumed depth", "375 to 500 °C": "unlimited growth, with solid C favoured", "525 to 650 °C": "unlimited growth, off the film's composition, with solid C favoured"}, "°C": [100, 150, 200, 250, 300, 350, 400], "Ni in a cycle": [7.7, 18, 47, 58, 75, 120, 810], "Si in a cycle": [9.1, 37, 94, 120, 150, 250, 1600], "Ni from the precursor alone, with no sink for its carbon": [0.013, 0.018, 0.018, 0.42, 8.0, 89, 800], "Ni from the precursor alone, if its residues can form solids, and its carbon graphite, with no barrier": [0.013, 0.018, 0.018, 0.42, 8.0, 89, 800], "where_the_layer_swings_from_cycle_to_cycle_so_that_the_last_ones'_mean_is_given": "75 °C", "C left in broken ligands by its first dose": [9.4, 0.98, 3.1, 1.8, 0.13, 0, 0]}, "r²SCAN+rVV10": {"outcomes": {"50 to 100 °C": "self-limited growth, off the film's composition", "125 to 150 °C": "self-limited growth, off the film's composition; a dose converts or removes nearly all of the main solid within reach, so the amounts may depend on that assumed depth", "175 °C": "self-limited growth; a dose converts or removes nearly all of the main solid within reach, so the amounts may depend on that assumed depth", "200 to 225 °C": "unlimited growth; a dose converts or removes nearly all of the main solid within reach, so the amounts may depend on that assumed depth", "250 to 400 °C": "unlimited growth, with solid C favoured; a dose converts or removes nearly all of the main solid within reach, so the amounts may depend on that assumed depth", "425 to 650 °C": "unlimited growth, with solid C favoured"}, "°C": [100, 150, 200, 250, 300, 350, 400], "Ni in a cycle": [6.3, 6.8, 33, 60, 80, 120, 310], "Si in a cycle": [3.5, 6.2, 63, 120, 160, 240, 620], "Ni from the precursor alone, with no sink for its carbon": [0, 0.006, 0.017, 0.49, 5.0, 40, 250], "Ni from the precursor alone, if its residues can form solids, and its carbon graphite, with no barrier": [0, 0.006, 0.017, 0.49, 5.0, 40, 250], "where_the_layer_swings_from_cycle_to_cycle_so_that_the_last_ones'_mean_is_given": "200 °C", "C left in broken ligands by its first dose": [11, 9.3, 7.3, 0.61, 0.51, 0.8, 0.36]}, "optB88-vdW": {"outcomes": {"50 to 100 °C": "self-limited growth, off the film's composition", "125 °C": "self-limited growth, off the film's composition; a dose converts or removes nearly all of the main solid within reach, so the amounts may depend on that assumed depth", "150 °C": "self-limited growth", "175 °C": "self-limited growth, with solid SiC favoured", "200 °C": "self-limited growth, with solid SiC favoured; a dose converts or removes nearly all of the main solid within reach, so the amounts may depend on that assumed depth", "225 to 325 °C": "unlimited growth, with solid C favoured; a dose converts or removes nearly all of the main solid within reach, so the amounts may depend on that assumed depth", "350 to 475 °C": "unlimited growth, with solid C favoured", "500 to 650 °C": "unlimited growth, off the film's composition, with solid C favoured"}, "°C": [100, 150, 200, 250, 300, 350, 400], "Ni in a cycle": [7.4, 8.6, 24, 53, 65, 70, 62], "Si in a cycle": [4.8, 17, 47, 100, 130, 140, 120], "Ni from the precursor alone, with no sink for its carbon": [0.021, 0.019, 0.015, 0.63, 0.3, 73, 410], "Ni from the precursor alone, if its residues can form solids, and its carbon graphite, with no barrier": [0.021, 0.019, 0.015, 0.63, 0.3, 74, 420], "C left in broken ligands by its first dose": [9.4, 9.5, 3.7, 5.2, 6.7, 2.4, 0.13]}, "RPBE": {"outcomes": {"50 to 100 °C": "no growth of NiSi2", "125 to 225 °C": "no growth of NiSi2, with solid C favoured", "250 to 325 °C": "unlimited growth, off the film's composition, with solid C favoured", "350 to 650 °C": "unlimited growth, off the film's composition"}, "°C": [100, 150, 200, 250, 300, 350, 400], "Ni in a cycle": [0, 0, 0.039, 2.2, 12, 140, 1200], "Si in a cycle": [0, 0, 0, 0, 0, 0, 0], "Ni from the precursor alone, with no sink for its carbon": [0, 0.023, 0.029, 1.4, 12, 140, 1200], "Ni from the precursor alone, if its residues can form solids, and its carbon graphite, with no barrier": [0, 0.023, 0.029, 1.4, 12, 140, 1200], "still_changing_in_the_last_cycle": "125 to 150 and 200 °C", "earlier_cycles_that_did_grow_where_the_last_doesn't,_if_ten_or_more": {"225 °C": 26}, "C left in broken ligands by its first dose": [9.4, 6.4, 1.7, 4.7, 7.1, 8.9, 0], "at_225_°C_where_the_cycles_give_no_growth": {"left_on_each_nm2": {"Ni*": 8.5, "CH2CHCH*": 2.2, "Ni(CH2CHCH2)*": 0.47}, "Ni in a cycle, as the mean of the last 20 of 200 more": 0.76, "most_limiting_step": "Ni(CH2CHCH2)* → Ni(CH2CCH2)* + H*, in the dose and purge of SiH3N(CH3)2. Its barrier on the bare face is 1.71 eV. Made ten times faster both ways, it raises the growth a few cycles later from 0.0036 to 1.1, the most of 7 tried that pile up no residue. Over the last 20 of 200 more cycles the mean growth is 2.8 with that haste, and 0.76 without."}}, "rev-vdW-DF2, if every adsorbate crowds every other": {"50 to 125 °C": "no growth of NiSi2", "150 °C": "self-limited growth; a dose converts or removes nearly all of the main solid within reach, so the amounts may depend on that assumed depth", "175 °C": "self-limited growth", "200 to 250 °C": "no growth of NiSi2", "275 °C": "self-limited growth; a dose converts or removes nearly all of the main solid within reach, so the amounts may depend on that assumed depth", "300 to 325 °C": "unlimited growth, with solid C favoured; a dose converts or removes nearly all of the main solid within reach, so the amounts may depend on that assumed depth", "350 to 400 °C": "unlimited growth, off the film's composition, with solid C favoured", "425 to 650 °C": "unlimited growth, off the film's composition"}}, "one_simulated_cycle": {"about": "Cycle 100 of rev-vdW-DF2's simulation at 150 °C, on each nm². Only the largest amounts are given.", "doses": [{"dose": "Ni(CH2CHCH2)2", "gases_given_off_less_taken_up": {"CH3CHCH2(g)": 21, "Ni(CH2CHCH2)2(g)": -18, "CH2CCH2(g)": 13, "CH3NCH2(g)": 2.1}, "left_after_its_purge": {"CH2CCH2*": 2.7, "SiCH2CHCH2*": 0.56, "Si*": 0.47, "CH2CHCH2*": 0.15, "CH2CHCH*": 0.12}, "change_in_solids": {"NiSi(s)": 22, "NiSi2(s)": -3.7}}, {"dose": "SiH3N(CH3)2", "gases_given_off_less_taken_up": {"SiH3N(CH3)2(g)": -37, "H2(g)": 35, "HN(CH3)2(g)": 34, "CH2CCH2(g)": 2.3, "CH3CHCH2(g)": 1.2, "CH3NCH2(g)": 0.052, "SiH4(g)": 0.006}, "left_after_its_purge": {"Si*": 16, "H*": 3.1, "N(CH3)2*": 2.1, "CH2CHCH*": 0.053}, "change_in_solids": {"NiSi2(s)": 22, "NiSi(s)": -22}}], "atoms_still_piling_up_in_each_cycle": {"H": 0.008}}, "simulated_window_up_to_400_°C": {"rev-vdW-DF2": "125 to 150 °C", "r²SCAN+rVV10": "175 °C", "optB88-vdW": "150 °C", "RPBE": "none", "agreement": "The functionals disagree on whether there is one.", "rev-vdW-DF2, if every adsorbate crowds every other": "150 to 175 and 275 °C", "what the precursor's own deposition leaves of each window if its carbon can also become graphite with no barrier": {"rev-vdW-DF2": "125 to 150 °C", "r²SCAN+rVV10": "175 °C", "optB88-vdW": "150 °C"}, "self-limited growth, without the window's other conditions": {"rev-vdW-DF2": "50 to 150 °C", "r²SCAN+rVV10": "50 to 175 °C", "optB88-vdW": "50 to 200 °C", "RPBE": "none"}}}